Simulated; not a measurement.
{"series": "ZrO2 with 2n La on cation sites and n anion vacancies, in a cell of 32 formula units, with the dopants filling adjacent cation planes in turn, normal to the polar phase's c axis, stress-free", "what_changes": "the number n", "about": "These values are gathered from the members' own records, and the series may have further members that aren't given here. A pair of members is compared in the methods that have both. The methods disagree on it if two put it in opposite orders, each by more than any stated margin, and it's otherwise too close to tell if one is within that margin. Signs are counted likewise. A percentage is null where the mean size is within the margin. Agreement between methods doesn't show that they're right.", "quantities": [{"quantity": "the monoclinic (P2₁/c) phase's energy over the polar phase's, in meV per formula unit", "methods_and_checks": ["DFT, from structures that the learned potential PET-MAD proposed. Each semilocal functional has its own relaxations, and any other method is a single point on those of r²SCAN+rVV10. The nearest checks against measurements follow, for r²SCAN+rVV10. The tetragonal phase's energy over the monoclinic's at 0 K, against the heats of that change in hot HfO2 and ZrO2: 28% too high on 2 values (mark 30%); the change is 98% off. This missed our marks. Whether the dopants with which one lab found a high remanent polarisation (Y, La, Sr, Ba, Nd, Sm and Er) favour polar over monoclinic HfO2, at 6.25%, more than those with a low one (Al, Ga, In, Mg, Co and Ni): 42 of 42 pairs go the right way. This met our marks. The order within either group wasn't tested. Which way HfO2's phases move with more Y, Sr, Ba, Mg or Ce, against experiment: 5 of 6 go the right way. This met our marks. The wrong one is Mg's."], "members": [{"member": "n = 0 (Zr32O64)", "r²SCAN+rVV10": -34.2, "r²SCAN": -50.4, "PBEsol": -52.7, "LDA": -39.5, "HSE06": -62.7, "RPA@r²SCAN": -39.3}, {"member": "n = 1 (Zr30La2O63)", "r²SCAN+rVV10": -6.0, "r²SCAN": -21.9, "PBEsol": -24.7, "LDA": -11.1, "HSE06": -33.9}, {"member": "n = 2 (Zr28La4O62)", "note": "No value, as the polar phase distorted past our own limits for counting it as that phase, or changed its variant."}], "agreement": {"margin": 2.0, "all methods": {"on_each_member's_sign": {"agree": 2, "disagree": 0}, "on_each_pair's_order": {"agree": 1, "disagree": 0}}, "r²SCAN against r²SCAN+rVV10": {"on_each_member's_sign": {"agree": 2, "disagree": 0}, "on_each_pair's_order": {"agree": 1, "disagree": 0}, "mean_difference": -16.0, "mean_absolute_difference_as_percent_of_the_mean_size": 79.9, "mean_absolute_difference_in_changes_between_members_as_percent_of_their_mean_size": 1.1}, "PBEsol against r²SCAN+rVV10": {"on_each_member's_sign": {"agree": 2, "disagree": 0}, "on_each_pair's_order": {"agree": 1, "disagree": 0}, "mean_difference": -18.6, "mean_absolute_difference_as_percent_of_the_mean_size": 92.5, "mean_absolute_difference_in_changes_between_members_as_percent_of_their_mean_size": 0.7}, "LDA against r²SCAN+rVV10": {"on_each_member's_sign": {"agree": 2, "disagree": 0}, "on_each_pair's_order": {"agree": 1, "disagree": 0}, "mean_difference": -5.2, "mean_absolute_difference_as_percent_of_the_mean_size": 25.9, "mean_absolute_difference_in_changes_between_members_as_percent_of_their_mean_size": 0.7}, "HSE06 against r²SCAN+rVV10": {"on_each_member's_sign": {"agree": 2, "disagree": 0}, "on_each_pair's_order": {"agree": 1, "disagree": 0}, "mean_difference": -28.2, "mean_absolute_difference_as_percent_of_the_mean_size": 140.3, "mean_absolute_difference_in_changes_between_members_as_percent_of_their_mean_size": 2.1}}}, {"quantity": "the tetragonal (P4₂/nmc) phase's energy over the polar phase's, in meV per formula unit", "methods_and_checks": ["DFT, from structures that the learned potential PET-MAD proposed. Each semilocal functional has its own relaxations, and any other method is a single point on those of r²SCAN+rVV10. The nearest checks against measurements follow, for r²SCAN+rVV10. The tetragonal phase's energy over the monoclinic's at 0 K, against the heats of that change in hot HfO2 and ZrO2: 28% too high on 2 values (mark 30%); the change is 98% off. This missed our marks. Whether the dopants with which one lab found a high remanent polarisation (Y, La, Sr, Ba, Nd, Sm and Er) favour polar over monoclinic HfO2, at 6.25%, more than those with a low one (Al, Ga, In, Mg, Co and Ni): 42 of 42 pairs go the right way. This met our marks. The order within either group wasn't tested. Which way HfO2's phases move with more Y, Sr, Ba, Mg or Ce, against experiment: 5 of 6 go the right way. This met our marks. The wrong one is Mg's."], "members": [{"member": "n = 0 (Zr32O64)", "r²SCAN+rVV10": 26.8, "r²SCAN": 30.4, "PBEsol": 26.0, "LDA": 10.1, "HSE06": 31.7, "RPA@r²SCAN": 24.3}, {"member": "n = 1 (Zr30La2O63)", "r²SCAN+rVV10": -1.7, "r²SCAN": 2.9, "PBEsol": -3.8, "LDA": -21.6, "HSE06": 1.7}, {"member": "n = 2 (Zr28La4O62)", "note": "No value, as the polar phase distorted past our own limits for counting it as that phase, or changed its variant."}], "agreement": {"margin": 2.0, "all methods": {"on_each_member's_sign": {"agree": 1, "disagree": 1}, "on_each_pair's_order": {"agree": 1, "disagree": 0}}, "r²SCAN against r²SCAN+rVV10": {"on_each_member's_sign": {"agree": 1, "disagree": 0, "too_close_to_tell": 1}, "on_each_pair's_order": {"agree": 1, "disagree": 0}, "mean_difference": 4.1, "mean_absolute_difference_as_percent_of_the_mean_size": 28.8, "mean_absolute_difference_in_changes_between_members_as_percent_of_their_mean_size": 3.5}, "PBEsol against r²SCAN+rVV10": {"on_each_member's_sign": {"agree": 1, "disagree": 0, "too_close_to_tell": 1}, "on_each_pair's_order": {"agree": 1, "disagree": 0}, "mean_difference": -1.45, "mean_absolute_difference_as_percent_of_the_mean_size": 10.2, "mean_absolute_difference_in_changes_between_members_as_percent_of_their_mean_size": 4.6}, "LDA against r²SCAN+rVV10": {"on_each_member's_sign": {"agree": 1, "disagree": 0, "too_close_to_tell": 1}, "on_each_pair's_order": {"agree": 1, "disagree": 0}, "mean_difference": -18.3, "mean_absolute_difference_as_percent_of_the_mean_size": 128.4, "mean_absolute_difference_in_changes_between_members_as_percent_of_their_mean_size": 11.2}, "HSE06 against r²SCAN+rVV10": {"on_each_member's_sign": {"agree": 1, "disagree": 0, "too_close_to_tell": 1}, "on_each_pair's_order": {"agree": 1, "disagree": 0}, "mean_difference": 4.15, "mean_absolute_difference_as_percent_of_the_mean_size": 29.1, "mean_absolute_difference_in_changes_between_members_as_percent_of_their_mean_size": 5.3}}}, {"quantity": "the polar phase's gap, in eV", "methods_and_checks": ["DFT, from structures that the learned potential PET-MAD proposed. Each semilocal functional has its own relaxations, and any other method is a single point on those of r²SCAN+rVV10. The gap counts a defect's level. The nearest checks against measurements follow. The HSE06 gap, against a film of Hf0.5Zr0.5O2: 6% too high on 1 value (mark 10%). This met our marks."], "members": [{"member": "n = 0 (Zr32O64)", "r²SCAN+rVV10": 4.4, "r²SCAN": 4.4, "PBEsol": 3.87, "LDA": 3.9, "HSE06": 5.52, "G₀W₀@r²SCAN": 5.76}, {"member": "n = 1 (Zr30La2O63)", "r²SCAN+rVV10": 3.93, "r²SCAN": 4.0, "PBEsol": 3.51, "LDA": 3.48, "HSE06": 5.03}, {"member": "n = 2 (Zr28La4O62)", "note": "No value, as the polar phase distorted past our own limits for counting it as that phase, or changed its variant."}], "agreement": {"margin": 0.03, "all methods": {"on_each_member's_sign": {"agree": 2, "disagree": 0}, "on_each_pair's_order": {"agree": 1, "disagree": 0}}, "r²SCAN against r²SCAN+rVV10": {"on_each_member's_sign": {"agree": 2, "disagree": 0}, "on_each_pair's_order": {"agree": 1, "disagree": 0}, "mean_difference": 0.035, "mean_absolute_difference_as_percent_of_the_mean_size": 0.8, "mean_absolute_difference_in_changes_between_members_as_percent_of_their_mean_size": 14.9}, "PBEsol against r²SCAN+rVV10": {"on_each_member's_sign": {"agree": 2, "disagree": 0}, "on_each_pair's_order": {"agree": 1, "disagree": 0}, "mean_difference": -0.475, "mean_absolute_difference_as_percent_of_the_mean_size": 11.4, "mean_absolute_difference_in_changes_between_members_as_percent_of_their_mean_size": 23.4}, "LDA against r²SCAN+rVV10": {"on_each_member's_sign": {"agree": 2, "disagree": 0}, "on_each_pair's_order": {"agree": 1, "disagree": 0}, "mean_difference": -0.475, "mean_absolute_difference_as_percent_of_the_mean_size": 11.4, "mean_absolute_difference_in_changes_between_members_as_percent_of_their_mean_size": 10.6}, "HSE06 against r²SCAN+rVV10": {"on_each_member's_sign": {"agree": 2, "disagree": 0}, "on_each_pair's_order": {"agree": 1, "disagree": 0}, "mean_difference": 1.11, "mean_absolute_difference_as_percent_of_the_mean_size": 26.7, "mean_absolute_difference_in_changes_between_members_as_percent_of_their_mean_size": 4.3}}}, {"quantity": "the barrier to uniform reversal by the tetragonal structure, in meV per formula unit", "methods_and_checks": ["DFT, from structures that the learned potential PET-MAD proposed. Each semilocal functional has its own relaxations, and any other method is a single point on those of r²SCAN+rVV10. A barrier is its top over the starting state, so it leaves out the larger climb from any lower structure on the way. Barriers have no measured values. The nearest checks against measurements follow, for r²SCAN+rVV10. The steepest slope of a uniform reversal's energy against its polarisation, on the route where it's least, against the coercive fields along c of (111) HfO2 films with Ce, Y or Zr: 7.7 times as large on 5 values (mark 50%). This missed our marks. Films switch by nuclei and moving walls."], "members": [{"member": "n = 0 (Zr32O64)", "r²SCAN+rVV10": 42.2, "r²SCAN": 40.8, "PBEsol": 41.5, "LDA": 39.0, "HSE06": 41.1, "RPA@r²SCAN": 45.6}, {"member": "n = 1 (Zr30La2O63)", "r²SCAN+rVV10": 45.0, "r²SCAN": 41.5, "PBEsol": 41.4, "LDA": 43.1, "HSE06": 38.6}, {"member": "n = 2 (Zr28La4O62)", "note": "No value, as the polar phase distorted past our own limits for counting it as that phase, or changed its variant."}], "agreement": {"margin": 2.0, "all methods": {"on_each_member's_sign": {"agree": 2, "disagree": 0}, "on_each_pair's_order": {"agree": 0, "disagree": 1}}, "r²SCAN against r²SCAN+rVV10": {"on_each_member's_sign": {"agree": 2, "disagree": 0}, "on_each_pair's_order": {"agree": 0, "disagree": 0, "too_close_to_tell": 1}, "mean_difference": -2.45, "mean_absolute_difference_as_percent_of_the_mean_size": 5.6, "mean_absolute_difference_in_changes_between_members_as_percent_of_their_mean_size": 75.0}, "PBEsol against r²SCAN+rVV10": {"on_each_member's_sign": {"agree": 2, "disagree": 0}, "on_each_pair's_order": {"agree": 0, "disagree": 0, "too_close_to_tell": 1}, "mean_difference": -2.15, "mean_absolute_difference_as_percent_of_the_mean_size": 4.9, "mean_absolute_difference_in_changes_between_members_as_percent_of_their_mean_size": 103.6}, "LDA against r²SCAN+rVV10": {"on_each_member's_sign": {"agree": 2, "disagree": 0}, "on_each_pair's_order": {"agree": 1, "disagree": 0}, "mean_difference": -2.55, "mean_absolute_difference_as_percent_of_the_mean_size": 5.8, "mean_absolute_difference_in_changes_between_members_as_percent_of_their_mean_size": 46.4}, "HSE06 against r²SCAN+rVV10": {"on_each_member's_sign": {"agree": 2, "disagree": 0}, "on_each_pair's_order": {"agree": 0, "disagree": 1}, "mean_difference": -3.75, "mean_absolute_difference_as_percent_of_the_mean_size": 8.6, "mean_absolute_difference_in_changes_between_members_as_percent_of_their_mean_size": 189.3}}}, {"quantity": "the barrier to uniform reversal across the cation planes, in meV per formula unit", "methods_and_checks": ["DFT, from structures that the learned potential PET-MAD proposed. Each semilocal functional has its own relaxations, and any other method is a single point on those of r²SCAN+rVV10. A barrier is its top over the starting state, so it leaves out the larger climb from any lower structure on the way. Barriers have no measured values. The nearest checks against measurements follow, for r²SCAN+rVV10. The steepest slope of a uniform reversal's energy against its polarisation, on the route where it's least, against the coercive fields along c of (111) HfO2 films with Ce, Y or Zr: 7.7 times as large on 5 values (mark 50%). This missed our marks. Films switch by nuclei and moving walls."], "members": [{"member": "n = 0 (Zr32O64)", "r²SCAN+rVV10": 129.1, "r²SCAN": 142.4, "PBEsol": 134.8, "LDA": 130.7, "HSE06": 163.8, "RPA@r²SCAN": 144.0}, {"member": "n = 1 (Zr30La2O63)", "r²SCAN+rVV10": 109.8, "r²SCAN": 120.1, "PBEsol": 113.9, "LDA": 112.7, "HSE06": 138.1}, {"member": "n = 2 (Zr28La4O62)", "note": "No value, as the polar phase distorted past our own limits for counting it as that phase, or changed its variant."}], "agreement": {"margin": 2.0, "all methods": {"on_each_member's_sign": {"agree": 2, "disagree": 0}, "on_each_pair's_order": {"agree": 1, "disagree": 0}}, "r²SCAN against r²SCAN+rVV10": {"on_each_member's_sign": {"agree": 2, "disagree": 0}, "on_each_pair's_order": {"agree": 1, "disagree": 0}, "mean_difference": 11.8, "mean_absolute_difference_as_percent_of_the_mean_size": 9.9, "mean_absolute_difference_in_changes_between_members_as_percent_of_their_mean_size": 15.5}, "PBEsol against r²SCAN+rVV10": {"on_each_member's_sign": {"agree": 2, "disagree": 0}, "on_each_pair's_order": {"agree": 1, "disagree": 0}, "mean_difference": 4.9, "mean_absolute_difference_as_percent_of_the_mean_size": 4.1, "mean_absolute_difference_in_changes_between_members_as_percent_of_their_mean_size": 8.3}, "LDA against r²SCAN+rVV10": {"on_each_member's_sign": {"agree": 2, "disagree": 0}, "on_each_pair's_order": {"agree": 1, "disagree": 0}, "mean_difference": 2.25, "mean_absolute_difference_as_percent_of_the_mean_size": 1.9, "mean_absolute_difference_in_changes_between_members_as_percent_of_their_mean_size": 6.7}, "HSE06 against r²SCAN+rVV10": {"on_each_member's_sign": {"agree": 2, "disagree": 0}, "on_each_pair's_order": {"agree": 1, "disagree": 0}, "mean_difference": 31.5, "mean_absolute_difference_as_percent_of_the_mean_size": 26.4, "mean_absolute_difference_in_changes_between_members_as_percent_of_their_mean_size": 33.2}}}, {"quantity": "the barrier on the lowest free path found, in meV per formula unit", "methods_and_checks": ["DFT, from structures that the learned potential PET-MAD proposed. Each semilocal functional has its own relaxations, and any other method is a single point on those of r²SCAN+rVV10. A barrier is its top over the starting state, so it leaves out the larger climb from any lower structure on the way. On a free path the rows of atoms needn't reverse in step, so its barrier depends on the cell's size. The main method is r²SCAN+rVV10. The other methods have only the saddle that is highest in the main one. Barriers have no measured values. The nearest checks against measurements follow, for r²SCAN+rVV10. The steepest slope of a uniform reversal's energy against its polarisation, on the route where it's least, against the coercive fields along c of (111) HfO2 films with Ce, Y or Zr: 7.7 times as large on 5 values (mark 50%). This missed our marks. Films switch by nuclei and moving walls."], "members": [{"member": "n = 0 (Zr32O64)", "note": "Its rows are in step at its top.", "r²SCAN+rVV10": 42.2, "r²SCAN": 40.8, "PBEsol": 41.6, "LDA": 38.3, "HSE06": 40.9}, {"member": "n = 1 (Zr30La2O63)", "r²SCAN+rVV10": 16.0, "r²SCAN": 14.2, "PBEsol": 16.4, "LDA": 19.1, "HSE06": 12.5}, {"member": "n = 2 (Zr28La4O62)", "note": "No value, as the polar phase distorted past our own limits for counting it as that phase, or changed its variant."}], "agreement": {"margin": 2.0, "all methods": {"on_each_member's_sign": {"agree": 2, "disagree": 0}, "on_each_pair's_order": {"agree": 1, "disagree": 0}}, "r²SCAN against r²SCAN+rVV10": {"on_each_member's_sign": {"agree": 2, "disagree": 0}, "on_each_pair's_order": {"agree": 1, "disagree": 0}, "mean_difference": -1.6, "mean_absolute_difference_as_percent_of_the_mean_size": 5.5, "mean_absolute_difference_in_changes_between_members_as_percent_of_their_mean_size": 1.5}, "PBEsol against r²SCAN+rVV10": {"on_each_member's_sign": {"agree": 2, "disagree": 0}, "on_each_pair's_order": {"agree": 1, "disagree": 0}, "mean_difference": -0.1, "mean_absolute_difference_as_percent_of_the_mean_size": 1.7, "mean_absolute_difference_in_changes_between_members_as_percent_of_their_mean_size": 3.8}, "LDA against r²SCAN+rVV10": {"on_each_member's_sign": {"agree": 2, "disagree": 0}, "on_each_pair's_order": {"agree": 1, "disagree": 0}, "mean_difference": -0.4, "mean_absolute_difference_as_percent_of_the_mean_size": 12.0, "mean_absolute_difference_in_changes_between_members_as_percent_of_their_mean_size": 26.7}, "HSE06 against r²SCAN+rVV10": {"on_each_member's_sign": {"agree": 2, "disagree": 0}, "on_each_pair's_order": {"agree": 1, "disagree": 0}, "mean_difference": -2.4, "mean_absolute_difference_as_percent_of_the_mean_size": 8.2, "mean_absolute_difference_in_changes_between_members_as_percent_of_their_mean_size": 8.4}}}, {"quantity": "the polarisation that reverses by the tetragonal structure, in μC/cm²", "methods_and_checks": ["DFT, from structures that the learned potential PET-MAD proposed. Each semilocal functional has its own relaxations, and any other method is a single point on those of r²SCAN+rVV10. The nearest checks against measurements follow, for r²SCAN+rVV10. The polarisation by the tetragonal route, against spontaneous ones inferred from Y-doped HfO2 films: 12% off on 3 values (mark 20%). This met our marks. That polarisation, against √3 times the remanent one of (111) HfO2 films with Ce, Y or Zr: 2.1 times as large on 5 values (mark 20%); the changes are 46% off; 2 of 2 go the right way. This missed our marks. A remanent value counts only the part of a film that is polar and switches."], "members": [{"member": "n = 0 (Zr32O64)", "r²SCAN+rVV10": 53.7, "r²SCAN": 51.7, "PBEsol": 54.5, "LDA": 56.4}, {"member": "n = 1 (Zr30La2O63)", "r²SCAN+rVV10": 50.9, "r²SCAN": 48.3, "PBEsol": 51.2, "LDA": 53.1}, {"member": "n = 2 (Zr28La4O62)", "note": "No value, as the polar phase distorted past our own limits for counting it as that phase, or changed its variant."}], "agreement": {"margin": 0.3, "all methods": {"on_each_member's_sign": {"agree": 2, "disagree": 0}, "on_each_pair's_order": {"agree": 1, "disagree": 0}}, "r²SCAN against r²SCAN+rVV10": {"on_each_member's_sign": {"agree": 2, "disagree": 0}, "on_each_pair's_order": {"agree": 1, "disagree": 0}, "mean_difference": -2.3, "mean_absolute_difference_as_percent_of_the_mean_size": 4.4, "mean_absolute_difference_in_changes_between_members_as_percent_of_their_mean_size": 21.4}, "PBEsol against r²SCAN+rVV10": {"on_each_member's_sign": {"agree": 2, "disagree": 0}, "on_each_pair's_order": {"agree": 1, "disagree": 0}, "mean_difference": 0.55, "mean_absolute_difference_as_percent_of_the_mean_size": 1.1, "mean_absolute_difference_in_changes_between_members_as_percent_of_their_mean_size": 17.9}, "LDA against r²SCAN+rVV10": {"on_each_member's_sign": {"agree": 2, "disagree": 0}, "on_each_pair's_order": {"agree": 1, "disagree": 0}, "mean_difference": 2.45, "mean_absolute_difference_as_percent_of_the_mean_size": 4.7, "mean_absolute_difference_in_changes_between_members_as_percent_of_their_mean_size": 17.9}}}, {"quantity": "the polarisation that reverses across the cation planes, in μC/cm²", "methods_and_checks": ["DFT, from structures that the learned potential PET-MAD proposed. Each semilocal functional has its own relaxations, and any other method is a single point on those of r²SCAN+rVV10. The nearest checks against measurements follow, for r²SCAN+rVV10. The polarisation by the tetragonal route, against spontaneous ones inferred from Y-doped HfO2 films: 12% off on 3 values (mark 20%). This met our marks. That polarisation, against √3 times the remanent one of (111) HfO2 films with Ce, Y or Zr: 2.1 times as large on 5 values (mark 20%); the changes are 46% off; 2 of 2 go the right way. This missed our marks. A remanent value counts only the part of a film that is polar and switches."], "members": [{"member": "n = 0 (Zr32O64)", "r²SCAN+rVV10": 66.5, "r²SCAN": 67.8, "PBEsol": 66.2, "LDA": 66.1}, {"member": "n = 1 (Zr30La2O63)", "r²SCAN+rVV10": 61.0, "r²SCAN": 62.8, "PBEsol": 61.7, "LDA": 61.6}, {"member": "n = 2 (Zr28La4O62)", "note": "No value, as the polar phase distorted past our own limits for counting it as that phase, or changed its variant."}], "agreement": {"margin": 0.3, "all methods": {"on_each_member's_sign": {"agree": 2, "disagree": 0}, "on_each_pair's_order": {"agree": 1, "disagree": 0}}, "r²SCAN against r²SCAN+rVV10": {"on_each_member's_sign": {"agree": 2, "disagree": 0}, "on_each_pair's_order": {"agree": 1, "disagree": 0}, "mean_difference": 1.55, "mean_absolute_difference_as_percent_of_the_mean_size": 2.4, "mean_absolute_difference_in_changes_between_members_as_percent_of_their_mean_size": 9.1}, "PBEsol against r²SCAN+rVV10": {"on_each_member's_sign": {"agree": 2, "disagree": 0}, "on_each_pair's_order": {"agree": 1, "disagree": 0}, "mean_difference": 0.2, "mean_absolute_difference_as_percent_of_the_mean_size": 0.8, "mean_absolute_difference_in_changes_between_members_as_percent_of_their_mean_size": 18.2}, "LDA against r²SCAN+rVV10": {"on_each_member's_sign": {"agree": 2, "disagree": 0}, "on_each_pair's_order": {"agree": 1, "disagree": 0}, "mean_difference": 0.1, "mean_absolute_difference_as_percent_of_the_mean_size": 0.8, "mean_absolute_difference_in_changes_between_members_as_percent_of_their_mean_size": 18.2}}}]}